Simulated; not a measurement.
{"formula": "NaIBr3", "space_group": "P-1", "property": "electric field gradients and quadrupole couplings", "method": {"name": "r²SCAN+rVV10", "program": "dft", "known_error": "In our tests on 74 crystals, 83 quadrupole couplings of various elements lay typically 10% from the measured ones, and within 25% four times in five, though small ones can be far off."}, "notes": ["The gradients are for atoms at rest. Vzz is the tensor's principal value of largest size. A coupling is the size of eQVzz/h, for the isotope's tabulated quadrupole moment Q (Stone, IAEA, INDC(NDS)-0833, 2021). A site's number counts its element's sites in the structure's order.", "Spin–orbit coupling is left out, which can move the gradients at and beside I. In our tests it moved some heavy elements' by next to nothing, and Bi's in Bi₂Se₃ by over half.", "The remaining notes are on the crystal's structure and ground state.", "The gap of a halide in r²SCAN+rVV10 is typically 25 to 35% too narrow, by our tests.", "With spin–orbit coupling a gap in r²SCAN+rVV10 is usually too narrow, so it needn't be nearer the real one than the gap without."], "caution": "The crystal's structure or ground state is in some doubt; see the notes after the results.", "values": {"sites": {"Na": {"Vzz_1e21_V_per_m2": -0.65, "asymmetry": 0.44, "isotope": "23Na", "quadrupole_coupling_size_MHz": 1.63, "highest_NQR_line_MHz": 0.842}, "I": {"Vzz_1e21_V_per_m2": 152, "asymmetry": 0.3, "isotope": "127I", "quadrupole_coupling_size_MHz": 2527, "highest_NQR_line_MHz": 745}, "Br1": {"Vzz_1e21_V_per_m2": 50.6, "asymmetry": 0.24, "Vzz_axis": "towards a neighbouring I", "isotope": "79Br", "quadrupole_coupling_size_MHz": 378, "highest_NQR_line_MHz": 191}, "Br2": {"Vzz_1e21_V_per_m2": 86.1, "asymmetry": 0.1, "Vzz_axis": "towards a neighbouring Br", "isotope": "79Br", "quadrupole_coupling_size_MHz": 643, "highest_NQR_line_MHz": 322}, "Br3": {"Vzz_1e21_V_per_m2": 39.8, "asymmetry": 0.16, "Vzz_axis": "towards a neighbouring I", "isotope": "79Br", "quadrupole_coupling_size_MHz": 297, "highest_NQR_line_MHz": 149}}}, "structure": {"cell": {"a": 6.212, "b": 7.993, "c": 7.799, "alpha": 72.32, "beta": 72.22, "gamma": 63.91}, "sites": [["Na", "2i", 0.1955, 0.4232, 0.193], ["I", "2i", 0.229, 0.8902, 0.6809], ["Br", "2i", 0.0961, 0.2676, 0.5875], ["Br", "2i", 0.2928, 0.0376, 0.0946], ["Br", "2i", 0.3514, 0.5056, 0.7932]], "relaxed_in": "r²SCAN+rVV10", "starting_structure": "a calculated one from the Alexandria database"}, "ground_state": {"method": "r²SCAN+rVV10", "program": "dft", "energy_above_hull_meV_per_atom": 36, "magnetic_order": "none"}, "notes_on_the_results": {"notes": ["By Löwdin's projections, Br1's p orbital along the axis of Vzz holds 1.49 electrons, and the two across it 1.96 each on average; Br2's p orbital along the axis of Vzz holds 1.21 electrons, and the two across it 1.97 each on average; Br3's p orbital along the axis of Vzz holds 1.55 electrons, and the two across it 1.94 each on average. These counts move charge from anions to cations, so they compare only between sites with like neighbours, and to about 0.03 electron. In our tests such counts followed large changes of a gradient, but not always those of about 10%.", "The remaining notes are on the crystal's structure and ground state.", "The crystal's relaxation moved far from the starting structure."]}, "run_times": {"this_property": ["r²SCAN+rVV10 single point with electric field gradients (10 atoms, 120 k-points): 10 s on 16 vCPUs (Intel Xeon).", "r²SCAN+rVV10 single point (10 atoms, 120 k-points): 19 s on 16 vCPUs (Intel Xeon).", "Together these used 7.7 vCPU-minutes."]}}